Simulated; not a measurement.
{"formula": "Ag2Ta4O11", "space_group": "R-3c", "property": "point defect", "of": {"defect": "Ag vacancy"}, "method": {"name": "HSE06 supercell at one k-point, with the atoms held where r²SCAN left them after a search in PBEsol, and corrected for its size", "program": "VASP 6.6.1, with our DFT code for the band gap and the permittivities, and pydefect 0.10.1 for the correction"}, "notes": ["Charges from +1 to −1 were calculated, in a supercell of 102 atoms whose images lie 10.8 Å apart. There, at one mean-value k-point, away from Γ, VASP relaxed eight defect structures with PBEsol, and then, with r²SCAN, the best at each charge that the defect held. A relaxation stops, often at its first step in the second functional, once it is predicted to gain under 4 meV more in the first or 8 meV in the second, and that gain is counted. One that runs out of steps may have up to 50 meV left. The size correction (after Kumagai and Oba) uses a static permittivity of 59 to 107 by axis.", "In such a compound of Ta, HSE06's gap may be too wide as well as too narrow, and the levels' depths err with it.", "The remaining notes are on the crystal's structure and ground state.", "r²SCAN puts Cu's and Ag's filled d levels too high, so such a compound's gap is typically 0.8 to 1.5 eV too narrow, and can close."], "caution": "Some of these results are doubtful; see the notes after them.", "values": {"host_band_gap_eV": 4.13, "stable_charges": null, "transition_levels": [{"charges": "0/-1", "above_valence_band_eV": null, "below_conduction_band_eV": null}]}, "structure": {"cell": {"a": 6.213, "c": 36.957}, "sites": [["Ag", "12c", 0, 0, 0.1707], ["Ta", "6b", 0, 0, 0], ["Ta", "18e", 0.3635, 0, 0.25], ["O", "12c", 0, 0, 0.0932], ["O", "18e", 0.752, 0, 0.25], ["O", "36f", 0.0347, 0.2768, 0.531]], "relaxed_in": "r²SCAN", "starting_structure": "a calculated one from the Materials Project"}, "ground_state": {"method": "r²SCAN", "program": "our DFT code", "energy_above_hull_meV_per_atom": 0, "magnetic_order": "none"}, "notes_on_the_results": {"notes": ["VASP then ran HSE06 on two of the defect's structures and on the perfect cell, with the atoms held. Those are the states that were stable in r²SCAN or might become so, and the hybrid hasn't tested any other charge. The valence-band top is the perfect cell's highest level, moved by r²SCAN's step from its k-point to the true top, and the gap of 4.1 eV is HSE06's by our DFT code. These values leave out spin–orbit coupling, which narrows the ground state's gap by 0.04 eV.", "The study in r²SCAN has these doubts. With the Fermi level at the valence-band top, Ta on Ag's site and a distant vacancy of Ta together cost 2.8 eV less, so there this vacancy may turn into such a pair. A hole traps itself beside it by 0.81 eV, and in the perfect crystal by 0.73 eV, so the defect hardly binds it, and the energy and levels at a charge of 0 aren't counted. The hybrid ran only on its structures, so a level beside a charge of 0 isn't settled here either.", "As the Fermi level rises through the gap, the defect's charge seems to go from 0 to −1. (0/−1) isn't settled: at a charge of 0, the study in r²SCAN, with self-interaction taken out, traps its hole, and the hybrid binds it less than that study does, and by under 0.6 eV if at all, on a structure from that study. It isn't known whether the defect can turn positive.", "Counting from the valence-band top, the study from r²SCAN's energies, in the same gap, has (0/−1) at 0.82 eV. That study's energy at a charge of 0 isn't plain r²SCAN's, whose self-interaction tends to spread a carrier. The trapped hole's energy is taken from its orbital, as calculated in the same structure without that carrier. Not all of that study's levels are settled.", "At a charge of −1, its 7 nearest O (at first 2.55 to 2.86 Å away) move about 0.05 Å outwards.", "With self-interaction taken out, the study in r²SCAN traps a hole 0.82 eV from the valence-band top, at a charge of 0. Methods can differ by half an eV or more on such a carrier, even on one structure.", "These further numbers aren't settled. A state at a charge of 0 isn't counted, since a carrier is bound less than in r²SCAN with its self-interaction taken out. If it is counted, then by HSE06's own states, at 0 and −1, (0/−1) lies 0.42 eV above the valence-band top.", "No starting structure put a second hole into the first one's distortion, so a state with two may lie lower than any here, which would deepen its level or add one."], "on_the_method": {"known_error": "This sort of defect wasn't checked systematically, but donors' levels deeper than 0.1 eV were 0.3 eV from measured ones on average, and anion vacancies' 0.5 eV."}}, "run_times": {"this_property": ["Our DFT code, r²SCAN single point (34 atoms, 32 k-points): 22 s on 4 vCPUs (Intel Xeon Platinum 8259CL).", "Our DFT code, HSE06 single point with band energies (34 atoms, 32 k-points, bands at 2 k-points): 96 s on 16 vCPUs (AMD EPYC).", "Our DFT code, r²SCAN single point with band energies (34 atoms, 50 k-points, bands at 4 k-points): 31 s on 4 vCPUs (Intel Xeon Platinum 8124M).", "Our DFT code, r²SCAN DFPT Γ-point phonons, permittivity and Born charges with their ground state (34 atoms, 49 k-points, further k-points of its own for the field's response): 2.8 min on 16 vCPUs (AMD EPYC).", "pydefect, finite-size charge corrections, 15 runs: 2 to 3 s each on 4 vCPUs, summing to 33 s.", "Its runs, timed or not, include those on the perfect crystal, and the semilocal search for the defect's structures."]}}